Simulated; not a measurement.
{"formula": "C14H14AgClN4O4", "space_group": "P-1", "property": "Bader charges", "method": {"name": "r²SCAN+rVV10, with Bader's analysis of the density", "program": "our DFT code", "known_error": "In our tests on over 100 crystals, our DFT code's and VASP's mean charges of an element differed by 0.01 e in the median, and by about 0.3 e at most, in perchlorates, where our DFT code's match a calculation with all the electrons."}, "notes": ["Sites are numbered by element in the order of the structure's list, and are given only where an element's atoms differ by 0.05 e or more.", "A Bader charge is not an oxidation state: in a salt it's usually smaller, and in an alloy it also counts how the atoms share the space.", "Our own script averages the atoms' charges, and gives any maximum of the density on a bond between two like atoms of a non-metal or metalloid to those atoms.", "The remaining notes are on the crystal's structure and ground state.", "r²SCAN+rVV10 puts Cu's and Ag's filled d levels too high, so such a compound's gap is typically 0.6 to 1.1 eV too narrow, and can close."], "caution": "The crystal's structure or ground state is in some doubt; see the notes after the results.", "structure": {"cell": {"a": 7.784, "b": 8.244, "c": 12.429, "alpha": 98.61, "beta": 93.68, "gamma": 109.94}, "sites": [["Ag", "2i", 0.1068, 0.3987, 0.053], ["C", "2i", 0.1101, 0.6466, 0.7513], ["C", "2i", 0.1547, 0.9073, 0.8402], ["C", "2i", 0.166, 0.2416, 0.462], ["C", "2i", 0.1775, 0.415, 0.4886], ["C", "2i", 0.2583, 0.9274, 0.7553], ["C", "2i", 0.2817, 0.1835, 0.5228], ["C", "2i", 0.3001, 0.5319, 0.576], ["C", "2i", 0.3051, 0.7182, 0.5987], ["C", "2i", 0.3512, 0.4774, 0.8679], ["C", "2i", 0.4088, 0.2999, 0.6078], ["C", "2i", 0.419, 0.4734, 0.636], ["C", "2i", 0.4231, 0.7114, 0.9926], ["C", "2i", 0.4397, 0.4079, 0.2712], ["C", "2i", 0.4696, 0.2445, 0.0888], ["O", "2i", 0.0122, 0.8045, 0.2955], ["O", "2i", 0.1156, 0.8628, 0.1246], ["O", "2i", 0.2248, 0.6838, 0.2221], ["O", "2i", 0.32, 0.9882, 0.2888], ["N", "2i", 0.0632, 0.7312, 0.8371], ["N", "2i", 0.2292, 0.7608, 0.7], ["N", "2i", 0.3116, 0.5376, 0.9646], ["N", "2i", 0.4819, 0.6059, 0.8326], ["H", "2i", 0.0633, 0.5061, 0.7258], ["H", "2i", 0.0701, 0.1525, 0.3936], ["H", "2i", 0.1391, 1.0061, 0.902], ["H", "2i", 0.0923, 0.4634, 0.4395], ["H", "2i", 0.275, 0.0489, 0.5018], ["H", "2i", 0.2254, 0.7402, 0.5302], ["H", "2i", 0.2839, 0.347, 0.8207], ["H", "2i", 0.3499, 0.0418, 0.7299], ["H", "2i", 0.3281, 0.4582, 0.2602], ["H", "2i", 0.3802, 0.2746, 0.2866], ["H", "2i", 0.3672, 0.123, 0.0994], ["H", "2i", 0.4167, 0.7918, 0.0678], ["H", "2i", 0.4454, 0.8117, 0.6066], ["H", "2i", 0.5061, 0.2586, 0.6526], ["Cl", "2i", 0.1668, 0.8352, 0.2329]], "relaxed_in": "r²SCAN+rVV10", "starting_structure": "a measured one from the Crystallography Open Database"}, "values": {"mean_charges_e": {"Ag": 0.6, "C": 0.3, "O": -1.06, "N": -1.3, "H": 0.1, "Cl": 3.3}, "charges_of_unlike_sites_e": {"C1": 1.05, "C2": 0.45, "C3": -0.03, "C4": -0.04, "C5": 0.36, "C6": -0.02, "C7": -0.02, "C8": 0.33, "C9": 1.07, "C10": -0.05, "C11": -0.01, "C12": 0.44, "C13": 0.32, "C14": 0.35, "N1": -1.28, "N2": -1.33, "N3": -1.28, "N4": -1.33, "H1": 0.16, "H2": 0.08, "H3": 0.11, "H4": 0.04, "H5": 0.06, "H6": 0.05, "H7": 0.15, "H8": 0.12, "H9": 0.08, "H10": 0.1, "H11": 0.14, "H12": 0.11, "H13": 0.1, "H14": 0.07}, "mean_basin_volumes_Å3": {"Ag": 22.8, "C": 9.8, "O": 16.7, "N": 11.7, "H": 6.1, "Cl": 5.5}}, "ground_state": {"method": "r²SCAN+rVV10", "program": "our DFT code", "energy_above_hull_meV_per_atom": 457, "magnetic_order": "none"}, "notes_on_the_results": {"notes": ["The remaining notes are on the crystal's structure and ground state.", "The crystal's relaxation moved far from the starting structure.", "Its volume ends 8% smaller than in the measured structure from which it began. The calculation leaves out thermal and zero-point expansion."]}, "run_times": {"this_property": ["Our DFT code, r²SCAN+rVV10 single point with Bader charges (76 atoms, 60 k-points): 70 s on 16 vCPUs (Intel Xeon)."]}}